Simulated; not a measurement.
{"formula": "RbSr2IrO5", "space_group": "Immm", "property": "relaxed structure and formation energy", "method": {"name": "r²SCAN", "program": "Our DFT code, and our DFT code for spin–orbit coupling, in r²SCAN's locally collinear form", "known_error": "On oxides and halides in our tests, it missed measured formation enthalpies by 0.07 eV per atom and volumes by 1% on average. Its competing phases and elements may have used any of our builds. Put on one zero, their energies agreed within 0.13 meV per atom in nine of ten, but about one magnetic run in fifty ended in another state."}, "notes": ["A learned potential took the relaxation's first steps, and DFT finished it. No distortion of lower symmetry was looked for, except any that an order of spins or orbitals brings, so the crystal may be unstable against one.", "The values with spin–orbit coupling rest on a further run, with no atom moved and the spins started along c. All the others leave it out. In our tests on six compounds, our DFT code and VASP differed by 0.01 eV per atom on average in the coupling's effect on the formation energy.", "The hull is built from a list of measured and predicted phases of these elements, in the same method. Most of those were relaxed by a learned potential and then loosely by DFT, which in a few left the potential's cell as it was.", "In our tests the cohesive energies of 22 transition metals missed by 0.4 eV per atom on average, and a compound carries its elements' errors in proportion.", "A label such as O1 counts that element's sites, in the structure's order.", "The formation energy is relative to bcc Rb, fcc Sr (ferromagnetic in r²SCAN, unlike the real metal; the moments lower that metal by about 8 meV per Sr atom), fcc Ir and O₂ molecules.", "Our list of phases has no other structure of this formula, so none was compared.", "Its gap is called direct or indirect in the zone of the magnetic cell, which is 4 times as large as the crystal's primitive cell and folds its bands.", "The magnetic orders were compared without spin–orbit coupling, which is strong on Ir, and can change which is lowest.", "r²SCAN can choose the wrong magnetic order, or give one to a crystal that really has none."], "caution": "Some of these results are doubtful; see the notes after them.", "structure": {"cell": {"a": 3.915, "b": 6.22, "c": 11.387}, "sites": [["Rb", "2a", 0, 0, 0], ["Sr", "4j", 0.5, 0, 0.2791], ["Ir", "2c", 0.5, 0.5, 0], ["O", "2d", 0.5, 0, 0.5], ["O", "8l", 0, 0.2156, 0.3709]], "relaxed_in": "r²SCAN", "before_relaxation": {"source": "a calculated one from the Alexandria database", "space_group": "Immm", "cell": {"a": 3.929, "b": 6.293, "c": 11.556}, "sites": [["Rb", "2a", 0, 0, 0], ["Sr", "4j", 0.5, 0, 0.2789], ["Ir", "2c", 0.5, 0.5, 0], ["O", "2d", 0.5, 0, 0.5], ["O", "8l", 0, 0.2157, 0.3699]]}}, "values": {"formation_energy_eV_per_atom": -2.039, "energy_above_hull_meV_per_atom": 13, "cohesive_energy_eV_per_atom": 4.89, "band_gap_eV": 0.35, "gap_is_direct": false, "least_direct_gap_eV": 0.37, "density_g_per_cm3": 6.38, "volume_Å3_per_atom": 15.4, "magnetic_order": "antiferromagnetic", "kind_of_order_is_decided_in_this_method": true, "net_moment_μB_per_formula_unit": 0.0, "formation_energy_with_spin_orbit_eV_per_atom": -2.054, "band_gap_with_spin_orbit_eV": 0.3, "dimensions_of_bonding": 3, "is_polar": false, "nearest_neighbours_Å": {"Ir–O": 1.96, "Sr–O": 2.46, "Rb–O": 3.02}, "neighbours": {"Rb": "10 O (8 at 3.02 and 2 at 3.11 Å)", "Sr": "7 O (2 at 2.46, 1 at 2.52 and 4 at 2.59 Å)", "Ir": "6 O (2 at 1.96 and 4 at 1.99 Å) [IrO₆ octahedron, angles 85 to 95°]", "O1": "2 Ir at 1.96 Å (180° apart), 2 Sr at 2.52 Å and 2 Rb at 3.11 Å", "O2": "1 Ir at 1.99 Å, 3 Sr (1 at 2.46 and 2 at 2.59 Å) and 2 Rb at 3.02 Å"}, "shortest_distances_of_other_pairs_Å": {"Sr–Ir": 3.19, "Rb–Ir": 3.67, "Rb–Sr": 3.73, "Sr–Sr": 3.73, "Rb–Rb": 3.91, "Ir–Ir": 3.91}, "lowest_mixture_of_other_formulas": [{"formula": "Sr3IrO6", "space_group": "P1", "share_of_atoms": 0.37, "formation_energy_eV_per_atom": -2.306, "structure_is_by_analogy": true}, {"formula": "Rb3IrO4", "space_group": "I4/mmm", "share_of_atoms": 0.296, "formation_energy_eV_per_atom": -1.363, "structure_is_from": "Alexandria"}, {"formula": "Sr4IrO6", "space_group": "R-3c", "share_of_atoms": 0.226, "formation_energy_eV_per_atom": -2.502, "structure_is_from": "the Materials Project"}, {"formula": "Sr7Ir4O15", "space_group": "P2_1", "share_of_atoms": 0.107, "formation_energy_eV_per_atom": -2.135, "structure_is_by_analogy": true}], "energy_above_that_mixture_meV_per_atom": 13}, "notes_on_the_results": {"notes": ["Through its 7 O, Sr shares faces with 2 Ir, edges with 6 Sr, and corners with 1 Sr and 2 Ir. Through its 6 O, Ir shares faces with 4 Sr, and corners with 4 Sr and 2 Ir (Ir–O–Ir 180°). That count leaves out Rb.", "In its magnetic order, a distortion shifts atoms by up to 0.02 Å, which is averaged out in the structure that is given. Before that averaging, Ir has 6 O (1 at 1.94, 1 at 1.98 and 4 at 1.99 Å).", "Spin–orbit coupling changes the gap by at most a third, and on average narrows the direct gaps by under a third of the least one, so the bands are taken not to be inverted by it.", "Without a U, the gap in r²SCAN of a compound with moments on an open d shell can be several times too narrow.", "By the formula's charges, its Ir has four 5d electrons, and in an octahedron spin–orbit coupling usually leaves such an ion with no moment (J = 0). So the real crystal may well have no moments on Ir, and no order of them. In our tests K₂OsBr₆ and Ba₂YIrO₆ kept their moments even with the coupling, though both are really non-magnetic (Warzanowski et al., doi:10.1103/PhysRevB.108.125120, 2023; and Hammerath et al., arXiv:1707.06027, 2017).", "The two runs' gaps are 0.30 eV with the coupling and 0.36 eV without it. The gap with the coupling is given as it stands, so its difference from the ground state's own gap includes the change of PAW data.", "With spin–orbit coupling, Ir's spin density can point many ways within each atom, and r²SCAN has no unique form for that. The run with it takes the locally collinear form, which follows the spin's direction at each point. The gap and Ir's spin can depend strongly on that choice, and on the code. The projected form, which is our DFT code's default and takes only the spin along one axis, tends to give narrower gaps, and the multicollinear form wider ones. None is known to be the most accurate. We haven't tested this form's energies or densities of states against another code."]}, "run_times": {"relaxation_and_ground_state": ["The learned potential PET-MAD, first guess at the structure, which DFT may not use (9 atoms): 25 s on 4 vCPUs (AMD EPYC).", "Our DFT code, r²SCAN single point, 8 runs: from 4 s (9 atoms, 135 k-points, light settings) to 9 s (18 atoms, 72 k-points, spin-polarised, light settings) on 4 vCPUs (AMD EPYC), summing to 55 s.", "Our DFT code, r²SCAN single point, 9 runs (spin-polarised): from 5 s (18 atoms, 96 k-points, light settings) to 36 s (36 atoms, 80 k-points) on 16 vCPUs (AMD EPYC), summing to 1.9 min.", "Our DFT code, r²SCAN relaxation, 2 runs (spin-polarised): 8 s (9 atoms, 300 k-points, 6 steps) and 24 s (36 atoms, 45 k-points, 5 steps) on 16 vCPUs (AMD EPYC).", "Our DFT code, r²SCAN single point with band energies, 2 runs (36 atoms, 80 k-points, spin-polarised): 56 s (bands at 77 k-points) and 78 s (bands at 156 k-points) on 16 vCPUs (AMD EPYC).", "Our DFT code, r²SCAN single point with band energies (36 atoms, 24 k-points, bands at 16 k-points, spin-polarised): 41 s on 16 vCPUs (Intel Xeon).", "Our DFT code, r²SCAN+SOC single point with band energies (36 atoms, 24 k-points, bands at 16 k-points, with a search for the band edges over many further k-points): 3.0 min on 16 vCPUs (Intel Xeon).", "Together these used 2.3 vCPU-hours."]}}